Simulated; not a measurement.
{"formula": "Ga5Al6", "space_group": "C2/m", "property": "relaxed structure and formation energy", "method": {"name": "r²SCAN", "program": "dft", "known_error": "On alloys and other crystals with few anions or none in our tests, it missed measured formation enthalpies by 0.05 eV per atom and volumes by 1.5% on average. Its competing phases and elements may have used any of our builds. Put on one zero, their energies agreed within 0.13 meV per atom in nine of ten, but about one magnetic run in fifty ended in another state."}, "notes": ["A learned potential took the relaxation's first steps, and DFT finished it. No distortion of lower symmetry was looked for, except any that an order of spins or orbitals brings, so the crystal may be unstable against one.", "The hull is built from a list of measured and predicted phases of these elements, in the same method. Most of those were relaxed by a learned potential and then loosely by DFT, which in a few left the potential's cell as it was.", "The states at the Fermi level are averaged over about 0.1 eV.", "A label such as Ga1 counts that element's sites, in the structure's order.", "The formation energy is relative to α-Ga and fcc Al.", "Our list of phases has no other structure of this formula, so none was compared."], "structure": {"cell": {"a": 7.932, "b": 10.348, "c": 4.912, "beta": 109.56}, "sites": [["Ga", "2a", 0, 0, 0], ["Ga", "4g", 0, 0.2858, 0], ["Ga", "4h", 0, 0.1448, 0.5], ["Al", "4i", 0.2975, 0, 0.8291], ["Al", "8j", 0.1971, 0.3639, 0.6554]], "relaxed_in": "r²SCAN", "before_relaxation": {"source": "a calculated one from the Alexandria database", "space_group": "C2/m", "cell": {"a": 8.198, "b": 10.585, "c": 4.899, "beta": 111.43}, "sites": [["Ga", "2a", 0, 0, 0], ["Ga", "4g", 0, 0.2867, 0], ["Ga", "4h", 0, 0.1431, 0.5], ["Al", "4i", 0.2985, 0, 0.8347], ["Al", "8j", 0.196, 0.364, 0.6519]]}}, "values": {"formation_energy_eV_per_atom": 0.135, "energy_above_hull_meV_per_atom": 135, "cohesive_energy_eV_per_atom": 3.11, "band_gap_eV": 0.0, "states_at_fermi_level_per_eV_per_atom": 0.37, "unenhanced_sommerfeld_coefficient_mJ_per_K2_per_mol_of_atoms": 0.86, "density_g_per_cm3": 4.46, "volume_Å3_per_atom": 17.27, "magnetic_order": "none", "dimensions_of_bonding": 3, "is_polar": false, "nearest_neighbours_Å": {"Ga–Al": 2.7}, "neighbours": {"Ga1": "6 Al (2 at 2.76 and 4 at 2.81 Å) and 6 Ga (4 at 2.88 and 2 at 2.96 Å) [cuboctahedron]", "Ga2": "8 Al at 2.70 to 3.18 Å and 3 Ga (2 at 2.86 and 1 at 2.96 Å)", "Ga3": "6 Al (2 at 2.71, 2 at 2.76 and 2 at 2.81 Å) and 5 Ga (2 at 2.86, 2 at 2.88 and 1 at 3.00 Å)", "Al1": "5 Ga (2 at 2.70, 1 at 2.76 and 2 at 2.81 Å) and 5 Al (2 at 2.78, 2 at 2.89 and 1 at 3.09 Å)", "Al2": "6 Ga at 2.71 to 3.18 Å and 5 Al at 2.78 to 3.07 Å"}, "lowest_mixture_of_other_formulas": [{"formula": "Al", "share_of_atoms": 0.545}, {"formula": "Ga", "share_of_atoms": 0.455}], "energy_above_that_mixture_meV_per_atom": 135}, "notes_on_the_results": {"notes": ["No moments survive from a start with parallel spins."]}, "run_times": {"relaxation_and_ground_state": ["The learned potential PET-MAD, first guess at the structure, which DFT may not use (11 atoms): 12 s on 4 vCPUs (Intel Xeon).", "r²SCAN single point, 2 runs (11 atoms): 11 s (45 k-points, spin-polarised) and 18 s (200 k-points, light settings) on 4 vCPUs (Intel Xeon).", "r²SCAN single point, 2 runs (11 atoms): 7 s (200 k-points, spin-polarised, light settings) and 12 s (490 k-points) on 16 vCPUs (Intel Xeon).", "r²SCAN relaxation, 2 runs (11 atoms): 23 s (200 k-points, 12 steps) and 37 s (490 k-points, 11 steps) on 16 vCPUs (Intel Xeon).", "r²SCAN single point with band energies (11 atoms, 240 k-points, bands at 348 k-points): 14 s on 16 vCPUs (Intel Xeon).", "Together these used 28 vCPU-minutes."]}}